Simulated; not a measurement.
{"material": "amorphous Si₅₅H₃₃C₁₂ at 1.803 g/cm³", "family": "covalent amorphous films", "design": {"base": "Si", "second": "H", "second_percent": 33, "third": "C", "third_percent": 12, "fourth": null, "fourth_percent": 0, "packing": 82}, "nominal_atomic_percent": {"C": 12.0, "H": 33.0, "Si": 55.0}, "method": "One cell of this glass, which learned potentials quenched from the melt and DFT then relaxed. One cell's values scatter about the glass's. Springs hindered gas molecules from forming while it was hot, and where there is Si they also hinder any O from bonding to C or H. The density is an input. So fast a quench leaves far more dangling bonds than a real film has, and the composition may really crystallise or unmix. VASP then calculated the cells in r²SCAN+rVV10 at one k-point, without spin. A cell counts as relaxed if no force is over 0.15 eV/Å. A learned potential proposes how the ions follow a strain or a field, and directions in which it slides are pinned. That can leave one cell's modulus a fifth too high. The moduli are Voigt's averages, an upper bound. Neighbours are counted within 0.4 Å of the sum of their covalent radii but not across four-membered rings, and their means are over the atoms other than hydrogen. The mean bond length averages each kind of bond's median, and leaves out bonds to hydrogen. The formation energy is from the elements' crystals and molecules, whose runs had their own cutoff and k-meshes, with no correction. The electrons' responses are plain r²SCAN's. The spectrum is of independent electrons on a finer mesh, with the empty bands raised by HSE06's shift. The index is at 633 nm, from ε∞ in a finite field, with that spectrum's dispersion. A defect's absorption can pull a cell's index below √ε∞.", "check_against_measurements": {"summary": "Against measurements on deposited films, at their measured densities, this method's mean error, and its root-mean-square error in a change, were: Young's modulus 15% high and 31% (9 cases, and 4 with no value); index 31% high and 76% (10 cases, and 7 with no value); dielectric constant κ 4% low and 23% (13 cases, and 1 with no value). Over amorphous materials of all sorts, they were 1% high and 2% for 50 bond lengths, and 1% high and 13% for 53 coordination numbers. The index did no better than predicting no change. No formation energy or thermal conductivity was compared.", "properties": {"Young's modulus": {"bar": "missed, with an error in a change of 31%, against a bar of 22% and 143% for predicting no change", "least_change_taken_as_resolved": "37%"}, "dielectric constant κ": {"bar": "missed, with an error in a change of 23%, against a bar of 15% and 40% for predicting no change", "least_change_taken_as_resolved": "27%"}, "mean bond length": {"bar": "missed, with an error in a change of 2.7% among films, against a bar of 2% and 22% for predicting no change", "least_change_taken_as_resolved": "4%"}, "mean coordination number": {"bar": "missed, with an error in a change of 13% (15% among films), against a bar of 10% and 69% for predicting no change", "least_change_taken_as_resolved": "17%"}}, "failed": {"refractive index": "an error in a change of 76%, against a bar of 3.5% and 18% for predicting no change"}}, "caution": "Some of these results are doubtful; see the notes after them.", "atoms_in_the_cell": {"C": 16, "H": 44, "Si": 73}, "density_g_per_cm3": 1.803, "youngs_modulus_gpa": 54.54, "mean_coordination": 3.91, "mean_bond_length_angstrom": 2.271, "formation_energy_ev_per_atom": 0.171, "pressure_gpa": -0.618, "bulk_modulus_gpa": 34.859, "shear_modulus_gpa": 22.006, "failures": [], "structure_from_the_learned_potential": {"cubic_cell_side_angstrom": 12.818, "positions_angstrom": {"C": [[0.237, 7.197, 0.188], [7.19, 7.233, 10.324], [12.517, 7.634, 3.621], [2.243, 7.821, 6.175], [9.793, 4.611, 10.489], [12.25, 3.459, 1.075], [2.678, 7.392, 2.091], [11.985, 3.679, 11.284], [12.814, 8.651, 2.805], [12.301, 6.903, 8.502], [3.949, 8.414, 10.231], [9.639, 5.638, 11.343], [11.17, 4.112, 10.285], [11.484, 3.221, 12.599], [2.818, 7.421, 9.998], [3.745, 7.714, 5.977]], "H": [[3.993, 7.029, 5.161], [6.572, 6.432, 6.796], [3.161, 5.427, 12.403], [0.107, 6.633, 3.502], [12.123, 7.688, 12.725], [2.577, 6.87, 10.905], [3.363, 7.076, 1.302], [12.063, 6.87, 9.566], [11.809, 2.849, 1.871], [6.794, 8.646, 5.697], [4.215, 8.894, 9.28], [10.55, 6.034, 11.795], [9.695, 7.503, 9.356], [3.082, 6.686, 9.234], [11.844, 7.738, 4.473], [2.154, 4.536, 8.293], [4.19, 8.678, 5.729], [3.157, 4.885, 6.455], [1.124, 5.262, 4.133], [1.994, 8.528, 6.969], [7.071, 6.466, 9.558], [1.908, 7.924, 9.664], [12.424, 7.941, 8.191], [3.816, 10.036, 7.564], [0.792, 6.976, 12.094], [0.405, 6.354, 8.32], [1.75, 8.164, 5.265], [8.479, 7.585, 12.715], [12.806, 6.254, 0.676], [4.243, 7.35, 6.877], [9.919, 6.978, 3.42], [11.556, 4.185, 9.269], [7.16, 5.563, 12.526], [5.504, 5.205, 10.022], [1.807, 6.857, 6.445], [3.226, 8.062, 2.758], [9.032, 5.359, 3.469], [12.498, 9.469, 11.093], [2.987, 10.183, 4.718], [5.156, 6.931, 12.144], [2.387, 6.511, 2.662], [12.007, 4.487, 1.384], [11.489, 6.445, 7.936], [6.7, 7.604, 1.136]], "Si": [[8.397, 11.071, 4.424], [1.027, 3.213, 10.903], [12.788, 11.324, 5.072], [0.995, 1.097, 11.87], [4.35, 4.149, 5.954], [2.51, 1.25, 1.273], [1.133, 12.306, 10.156], [7.429, 12.391, 0.76], [2.01, 10.196, 0.286], [0.207, 10.747, 11.671], [9.631, 12.484, 5.853], [7.879, 0.375, 7.253], [4.673, 0.951, 10.839], [4.272, 11.404, 7.926], [5.704, 0.554, 3.88], [10.713, 0.687, 9.533], [2.225, 3.152, 8.834], [9.343, 10.962, 0.469], [7.914, 3.628, 5.759], [5.985, 9.965, 11.865], [9.207, 2.019, 8.312], [1.302, 3.34, 1.412], [6.625, 7.321, 2.588], [11.885, 10.228, 3.2], [11.442, 11.926, 0.159], [3.704, 9.96, 11.4], [4.528, 2.476, 9.054], [3.44, 11.884, 10.083], [11.406, 1.103, 11.853], [12.574, 12.192, 2.165], [10.134, 3.256, 6.468], [10.155, 11.121, 8.965], [8.785, 7.936, 3.489], [2.07, 11.873, 2.057], [3.635, 1.684, 3.479], [6.661, 11.363, 8.079], [8.523, 8.358, 9.669], [9.232, 10.176, 10.967], [6.137, 4.215, 9.106], [6.07, 11.18, 4.717], [6.076, 4.848, 2.461], [8.397, 9.802, 7.84], [12.463, 0.705, 4.121], [11.559, 11.573, 7.06], [6.185, 3.064, 0.774], [2.584, 4.053, 12.421], [7.254, 11.306, 10.369], [1.816, 4.075, 3.572], [8.243, 9.02, 5.575], [6.338, 4.959, 6.882], [6.64, 1.624, 5.762], [7.839, 2.562, 11.897], [1.199, 8.284, 1.383], [4.116, 2.297, 12.685], [9.841, 2.478, 0.305], [10.366, 1.611, 4.693], [7.106, 1.345, 2.182], [8.068, 6.49, 11.815], [9.181, 2.311, 2.673], [2.31, 11.5, 4.559], [1.505, 1.601, 7.133], [8.319, 3.566, 9.848], [8.094, 4.218, 3.524], [1.524, 2.041, 4.735], [4.177, 3.984, 3.645], [6.29, 10.471, 1.218], [4.598, 1.944, 6.765], [9.567, 10.006, 2.657], [5.568, 7.864, 11.054], [5.644, 9.488, 3.091], [3.205, 0.069, 6.406], [6.879, 0.456, 11.496], [12.702, 0.348, 8.305]]}}, "structure_relaxed_by_dft": {"cubic_cell_side_angstrom": 12.818, "positions_angstrom": {"C": [[0.148, 7.222, 0.108], [7.182, 7.249, 10.34], [12.645, 7.598, 3.638], [2.264, 7.834, 6.23], [9.8, 4.581, 10.497], [12.256, 3.302, 1.074], [2.631, 7.157, 1.908], [11.994, 3.596, 11.256], [0.076, 8.602, 2.78], [12.315, 6.941, 8.541], [3.964, 8.466, 10.273], [9.678, 5.669, 11.283], [11.187, 4.106, 10.286], [11.482, 3.035, 12.575], [2.829, 7.49, 9.976], [3.775, 7.728, 6.098]], "H": [[4.062, 7.021, 5.31], [6.575, 6.442, 6.812], [3.065, 5.426, 12.304], [0.264, 6.609, 3.523], [12.011, 7.724, 12.742], [2.551, 6.918, 10.865], [3.509, 7.265, 1.264], [12.036, 6.974, 9.596], [11.853, 2.655, 1.867], [6.56, 8.967, 5.744], [4.252, 8.981, 9.343], [10.608, 6.101, 11.666], [9.661, 7.519, 9.269], [3.113, 6.766, 9.202], [12.0, 7.705, 4.513], [2.204, 4.568, 8.338], [4.223, 8.694, 5.848], [3.182, 4.942, 6.508], [1.177, 5.269, 4.128], [1.983, 8.548, 7.013], [7.037, 6.476, 9.578], [1.934, 8.014, 9.621], [12.456, 7.96, 8.172], [3.866, 10.051, 7.626], [0.63, 7.048, 11.96], [0.425, 6.38, 8.426], [1.806, 8.174, 5.297], [8.52, 7.591, 12.692], [12.752, 6.247, 0.563], [4.241, 7.383, 7.027], [9.787, 6.944, 3.953], [11.603, 4.274, 9.29], [7.243, 5.527, 12.522], [5.498, 5.232, 10.013], [1.816, 6.869, 6.486], [2.917, 7.422, 2.931], [9.063, 5.358, 3.209], [12.355, 9.475, 11.184], [3.078, 10.231, 4.735], [5.175, 6.974, 12.211], [2.35, 6.099, 1.894], [11.951, 4.318, 1.377], [11.523, 6.452, 7.971], [7.023, 7.535, 1.175]], "Si": [[8.585, 11.102, 4.363], [1.027, 3.124, 10.888], [12.811, 11.302, 5.082], [1.01, 0.982, 11.859], [4.344, 4.17, 5.997], [2.606, 1.271, 1.403], [1.03, 12.253, 10.096], [7.343, 12.314, 0.846], [1.972, 10.198, 0.3], [0.134, 10.749, 11.696], [9.64, 12.561, 5.845], [7.896, 0.43, 7.261], [4.632, 0.954, 10.858], [4.251, 11.45, 7.971], [5.706, 0.63, 3.92], [10.687, 0.71, 9.5], [2.229, 3.164, 8.839], [9.317, 10.901, 0.504], [7.965, 3.682, 5.709], [5.991, 10.016, 11.849], [9.222, 2.076, 8.271], [1.314, 3.279, 1.399], [6.666, 7.316, 2.595], [11.971, 10.178, 3.182], [11.385, 12.005, 0.203], [3.67, 10.025, 11.439], [4.543, 2.477, 9.073], [3.358, 11.916, 10.1], [11.445, 1.111, 11.778], [12.564, 12.207, 2.175], [10.183, 3.395, 6.475], [10.145, 11.166, 8.977], [8.717, 7.95, 3.732], [2.056, 11.89, 2.041], [3.645, 1.681, 3.52], [6.647, 11.482, 8.176], [8.511, 8.377, 9.653], [9.255, 10.162, 10.978], [6.155, 4.22, 9.128], [6.403, 11.205, 3.617], [6.061, 4.852, 2.459], [8.324, 9.884, 7.884], [12.473, 0.696, 4.147], [11.533, 11.573, 7.034], [6.159, 3.065, 0.783], [2.552, 4.033, 12.394], [7.306, 11.356, 10.42], [1.833, 4.075, 3.547], [8.04, 9.179, 5.638], [6.364, 4.962, 6.885], [6.672, 1.67, 5.78], [7.814, 2.519, 11.927], [1.197, 8.213, 1.316], [4.097, 2.284, 12.702], [9.788, 2.508, 0.355], [10.402, 1.673, 4.751], [7.114, 1.356, 2.193], [8.11, 6.487, 11.793], [9.202, 2.272, 2.704], [2.327, 11.512, 4.57], [1.49, 1.64, 7.131], [8.311, 3.53, 9.877], [8.123, 4.238, 3.441], [1.524, 2.057, 4.743], [4.196, 3.972, 3.687], [6.03, 10.408, 1.261], [4.619, 1.961, 6.793], [9.677, 9.873, 2.68], [5.579, 7.882, 11.096], [5.204, 9.271, 3.036], [3.192, 0.107, 6.432], [6.822, 0.433, 11.578], [12.67, 0.36, 8.265]]}}, "notes_on_the_results": {"known_limit": "A later test found that the cells of amorphous Si₅₅H₃₃C₁₂ at 1.803 g/cm³ (a packing of 82) have partly unmixed. On average, Si is 95% of the atoms in a cell's richer half and 26% in the other, where a random mix would give about 62% and 48%. The means over the cells may therefore depend on their size, and needn't be a uniform film's. "}, "run_times": ["melt and quenches on learned NEPs in LAMMPS, and an anneal on PET-MAD-S 1.6, 6 runs (127 to 133 atoms): 5,461 to 6,520 s each on 4 vCPUs (AMD EPYC).", "r²SCAN+rVV10 relaxation in VASP, 6 runs (127 to 133 atoms): 560 to 2,301 s each on 16 vCPUs (AMD EPYC, Intel Xeon).", "r²SCAN response to a field in VASP, with no result, 3 runs: 75 to 118 s each on 16 vCPUs (AMD EPYC, Intel Xeon).", "r²SCAN+rVV10 elastic constants in VASP, 6 runs (127 to 133 atoms): 849 to 2,560 s each on 16 vCPUs (AMD EPYC, Intel Xeon).", "HSE06 levels in VASP, 4 runs (127 to 133 atoms): 121 to 792 s each on 16 vCPUs (AMD EPYC).", "r²SCAN optical spectrum in VASP, 4 runs (127 to 133 atoms): 555 to 1,200 s each on 16 vCPUs (AMD EPYC, Intel Xeon).", "r²SCAN response to a field in VASP (127 atoms): 2,086 s on 16 vCPUs (AMD EPYC).", "r²SCAN+rVV10 force constants in VASP (127 atoms): 851 s on 16 vCPUs (AMD EPYC)."]}